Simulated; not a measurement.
{"material": "amorphous Si₄₁Al₃₈Ca₂₁ oxynitride with 50% N", "nominal_atomic_percent": {"Al": 16.67, "Ca": 9.21, "N": 28.07, "O": 28.07, "Si": 17.98}, "how_its_cells_were_made": "The learned potential PET-MAD-S 1.6 cooled 6 melts of about 102 atoms (starting temperature 3600 to 4200 K) at 80 to 93 K/ps, with its pressure corrected to DFT's, to 45% of their starting temperature, and then to 300 K in a few ps. VASP, in r²SCAN+rVV10 without spin, then relaxed each glass's atoms and volume at 0 K. Springs kept the hot anions from pairing. So fast a quench leaves more disorder than a real glass has, and the composition may really crystallise or unmix.", "cells": 6, "density": {"method": "The volume that VASP's r²SCAN+rVV10 gave after the learned potential's quench.", "known_error": "It was 4% from the measured density (root mean square) in 45 oxide glasses and dense films.", "g_per_cm3": 3.01}, "thermal_conductivity": {"method": "Calculated by the harmonic theory of Allen and Feldman, in r²SCAN+rVV10 without spin, by our plane-wave PAW DFT code. That relaxed each cell's atoms again at its volume, to 0.003 eV/Å, and found its force constants by perturbation theory, at 500 eV and Γ. They were interpolated to 4×4×4 wavevectors, with the long-ranged forces of the Born charges. A mode's diffusivity sums its couplings to the others by the heat flux, and we gave that sum's delta function a Gaussian's standard deviation of 1.4 to 1.5 meV, which is four spacings of the lower half of the modes. The modes have Bose–Einstein statistics, and the structure is frozen at every temperature. Anharmonicity, the long free paths of sound waves, any electrons' heat and a film's interfaces are left out.", "known_error": "It usually reads low, and it failed its check on films. For about 55 bulk oxide glasses at room temperature, it gave a median 0.8 of the measured value, and 0.65 to 1.1 for eight in ten. About a quarter of those were measured as diffusivities, which we multiplied by our own heat capacities. For 19 oxide and nitride films the median was 0.8 too, but that range was 0.5 to 1.6, and it predicted the changes between one laboratory's films no better than assuming none. In–Zn and In–Ga–Zn oxides read 0.45 to 0.75, and no oxide of Hf or Zr could be checked. Other temperatures are nearly unchecked, and the cold values can be much lower still, as Si₃N₄'s was at 100 K.", "numerical_tests": "In tests on three to fourteen oxide cells each, other k-points, a higher cutoff or HSE06 moved the value at 300 K by under 2%. Twice the atoms moved Al₂O₃'s by 2%, and SiO₂'s by −1 ± 8%. VASP's force constants, with our own sum, agreed within 3% in two cells.", "cautions": ["Some of these results are doubtful; see the notes after them."], "at_300_k_w_per_m_k": 1.16, "its_standard_error_over_the_cells": 0.03, "by_cell_at_300_k_w_per_m_k": {"1": 1.12, "2": 1.22, "3": 1.09, "4": 1.26, "5": 1.15, "6": 1.14}, "thermal_diffusivity_at_300_k_mm2_per_s": 0.53, "by_temperature_w_per_m_k": {"100 K": 0.481, "150 K": 0.738, "200 K": 0.927, "250 K": 1.06, "300 K": 1.16, "400 K": 1.29, "500 K": 1.37, "600 K": 1.42}, "notes_on_the_results": {"cautions": ["In cells 1 and 4, halving or doubling the Gaussian changes the value at 100 K by 10 to 13%."]}}, "minimum_thermal_conductivity": {"method": "Cahill and Pohl's formula, for comparison, with the speeds of sound from Voigt's averages of VASP's r²SCAN+rVV10 elastic constants. For those a learned potential proposed how the ions follow a strain.", "known_error": "For about 75 oxides and nitrides, the value at 300 K was a median 1.0 times the measured one, and 0.7 to 1.6 for eight in ten. Such cells' Young's moduli average about a fifth under the measured ones, so the speeds are probably a tenth low.", "longitudinal_and_transverse_speeds_km_per_s": [8.21, 4.58], "at_300_k_w_per_m_k": 1.4, "at_high_temperature_w_per_m_k": 1.9}, "thermodynamics": {"method": "Our harmonic sums over the same r²SCAN+rVV10 modes of our DFT code, at constant volume.", "known_error": "They weren't checked against measurements. They leave out anharmonicity, expansion, the glass transition and the configurational entropy.", "heat_capacity_j_per_g_k": {"100 K": 0.225, "150 K": 0.384, "200 K": 0.522, "250 K": 0.636, "300 K": 0.728, "400 K": 0.86, "500 K": 0.943, "600 K": 0.996}, "vibrational_entropy_at_300_k_j_per_k_and_mole_of_atoms": 13.5, "zero_point_energy_mev_per_atom": 94.0}, "vibrations": {"method": "Our sums over the same harmonic r²SCAN+rVV10 modes and Allen–Feldman diffusivities of our DFT code, with the cells pooled. A participation ratio is 1 where all atoms share a mode's energy equally.", "known_error": "They weren't checked against measurements. In four cells of various glasses, VASP's wavenumbers agreed within about 5 cm⁻¹ (root mean square). So small a cell describes the lowest band poorly, and overstates a localised mode's participation ratio.", "columns": ["per cent of the modes", "their mean diffusivity in mm²/s", "per cent of the conductivity at 300 K", "their mean participation ratio at Γ", "per cent of the infrared intensity at Γ, by the Born charges of every cell"], "by_wavenumber_per_cm": {"0 to 100": [2.7, 1.18, 9.6, 0.16, 0.5], "100 to 200": [11.9, 0.696, 23.6, 0.32, 2.7], "200 to 300": [14.3, 0.628, 23.8, 0.44, 3.7], "300 to 400": [14.2, 0.556, 18.8, 0.47, 6.5], "400 to 500": [11.9, 0.441, 10.8, 0.44, 9.2], "500 to 600": [9.8, 0.352, 6.0, 0.39, 9.3], "600 to 700": [8.8, 0.249, 3.1, 0.31, 12.8], "700 to 800": [7.3, 0.206, 1.7, 0.22, 14.8], "800 to 900": [7.1, 0.201, 1.2, 0.18, 17.7], "900 to 1000": [6.4, 0.212, 0.9, 0.16, 12.6], "1000 to 1100": [3.9, 0.201, 0.4, 0.1, 7.1], "1100 to 1200": [1.3, 0.133, 0.1, 0.04, 2.4], "1200 to 1300": [0.2, 0.051, 0.0, 0.02, 0.7]}}, "dielectric_response": {"method": "Perturbation theory in r²SCAN+rVV10 by our DFT code, on a shifted 2×2×2 mesh, with the ions' part from the harmonic modes at Γ. One soft mode can dominate that part in a cell, so these are medians over every cell.", "known_error": "These weren't themselves checked against measurements. In 356 oxide cells both constants were a median 2% above those of a method in VASP, whose static constant erred by about 25% against measured oxides. That one was 1.6 to 1.8 times too high for five of nine films with much La or Zr, and only 0.4 to 0.6 of the four highest measured constants, those of Nb₂O₅, SrTa₂O₆, LaLuO₃ and a bismuth borate.", "electronic_dielectric_constant": 3.48, "static_dielectric_constant": 9.73, "mean_born_charges_e": {"Al": 2.69, "Ca": 2.42, "N": -2.33, "O": -2.01, "Si": 3.05}}, "run_times": ["r²SCAN+rVV10 relaxation, perturbation theory with a field and Allen–Feldman sums in our DFT code, 6 runs (98 to 103 atoms): 272 to 431 s each on 16 vCPUs (AMD EPYC)."]}